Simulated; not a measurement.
{"formula": "ZnInGaTeS3", "space_group": "P1", "property": "large polarons", "method": {"name": "r²SCAN+rVV10, by Fröhlich's model and Feynman's solution of it, from the band masses, the Born charges and the vibrations at Γ, with the response to a field in r²SCAN", "program": "dft", "known_error": "In our tests on six simple semiconductors and halides, the electrons' coupling lay within 20% of the value that follows from measurements in five (listed by Devreese, arXiv:cond-mat/0004497) and was half of it in CuCl (whose measured phonon we took from memory), and holes, edges of d or f bands and compounds of Pb, Bi or Po weren't tested."}, "notes": ["Spin–orbit coupling is left out. Where an edge is made of the levels of In or Te, other than s levels, it can change that carrier's mass severalfold, and the other values change with the mass.", "Masses are in electron masses, at the polar phonons' energy from each band edge, and α is the Fröhlich coupling. The model leaves out short-range forces, which can trap a carrier whatever its α.", "The remaining notes are on the crystal's structure and ground state.", "The gap in r²SCAN+rVV10 is typically 20 to 30% too narrow, by our tests."], "values": {"electron_frohlich_coupling": 0.537, "electron_polaron_binding_meV": 18, "electron_polaron_mass_m_e": 0.24, "hole_frohlich_coupling": 1.13, "hole_polaron_binding_meV": 37, "hole_polaron_mass_m_e": 0.93, "mean_longitudinal_polar_phonon_meV": 33}, "structure": {"cell": {"a": 5.664, "b": 5.676, "c": 6.558, "alpha": 113.24, "beta": 113.09, "gamma": 92.3}, "sites": [["Zn", "1a", 0, 0, 0], ["In", "1a", 0.4849, 0.5231, 0.0073], ["Ga", "1a", 0.2627, 0.7867, 0.5229], ["Te", "1a", 0.8796, 0.3762, 0.3075], ["S", "1a", 0.116, 0.1196, 0.7438], ["S", "1a", 0.3606, 0.9047, 0.2647], ["S", "1a", 0.6156, 0.6595, 0.743]], "relaxed_in": "r²SCAN+rVV10", "starting_structure": "a calculated one from the Open Quantum Materials Database"}, "ground_state": {"method": "r²SCAN+rVV10", "program": "dft", "energy_above_hull_meV_per_atom": 49, "magnetic_order": "none"}, "notes_on_the_results": {"notes": ["ε∞ is 6.31 and ε₀ is 9.70, and 1/ε∞ − 1/ε₀, as a mean over directions, is 0.0553. The longitudinal polar modes that screen most lie between 14 and 45 meV. One mean stands for them only roughly.", "Electrons, at Γ: the conductivity mass is 0.22, and α uses ⟨√m⟩² = 0.21. Summed over the polar modes, α is 0.54, and with a mean phonon of 33 meV the length √(ħ/2mω) is 23.4 Å. The polaron is bound by 17.6 meV, and its mass is 0.24.", "Holes, at Γ: the conductivity mass is 0.66, and α uses ⟨√m⟩² = 0.91. Summed over the polar modes, α is 1.13, and with a mean phonon of 32 meV the length √(ħ/2mω) is 11.5 Å. The polaron is bound by 36.7 meV, and its mass is 0.93. With the band's anisotropy, the coupling adds to the polaron's mass, to first order, as α = 1.86 would in a round band. By direction and band, the masses run from about 0.17 to 6.9 or more, so one mass stands for them only roughly. The band is no ellipsoid, and by a rough estimate its warping could change the polaron's mass by a tenth to a fifth.", "Each band within 0.12 eV of an edge is calculated out to 0.4 Å⁻¹ from it, and interpolated smoothly between the calculated directions. The conductivity mass is from the carriers' mean squared speed in those bands, by Boltzmann's weights. Their kT is set to two fifths of the phonons' energy, so that a parabolic band's current would be carried at that energy.", "For the coupling and the range of masses, a band is taken as a parabola in each direction, which understates α and the polaron's mass where it flattens further out. Where it doesn't reach the phonons' energy, the parabola is fitted where it comes nearest to that, and is rough. In the coupling, a split-off band counts by its Boltzmann factor at 300 K, or is left out if it's over 0.04 eV away and flat in some direction. A polaron's mass is the conductivity mass times the factor that Feynman's whole solution gives for the ellipsoid that best fits its band."]}, "run_times": {"this_property": ["r²SCAN+rVV10 finite-difference Γ-point phonons with their ground state (7 atoms, 100 k-points): 1.7 min on 16 vCPUs (AMD EPYC).", "r²SCAN DFPT permittivity and Born charges with their ground state (7 atoms, 100 k-points, further k-points of its own for the field's response): 79 s on 16 vCPUs (AMD EPYC).", "r²SCAN+rVV10 single point with band energies (7 atoms, 4×4×4 k-mesh, bands at 189 k-points): 8 s on 16 vCPUs (AMD EPYC).", "r²SCAN+rVV10 single point with band energies, 3 runs (7 atoms, 4×4×4 k-mesh, bands at 15 k-points): 10 to 14 s each on 4 vCPUs (AMD EPYC), summing to 35 s.", "r²SCAN+rVV10 single point with band energies, 4 runs (7 atoms, 4×4×4 k-mesh): from 21 s (bands at 15 k-points) to 69 s (bands at 190 k-points) on 4 vCPUs (Intel Xeon), summing to 2.5 min.", "Together these used 63 vCPU-minutes."]}}